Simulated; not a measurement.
{"formula": "YScIrPd", "space_group": "F-43m", "property": "optical response and colour of a metal", "method": {"name": "r²SCAN", "program": "dft", "known_error": "In our tests on 21 metals, its reflectance near 633 nm missed the measured one by 4 percentage points in the median, but by 19 to 28 in copper, TiN and AuAl₂, and in an earlier test by 38 in VN."}, "notes": ["The spectrum is that of independent particles, without local fields or spin–orbit coupling. The free electrons' damping isn't calculated, but taken as 0.1 eV. The transitions between bands are smeared by 0.1 eV, and their lifetimes, which would smooth peaks and dips, are left out.", "A reflectance is a flat surface's at normal incidence, and the colour is that of its mirror reflection in daylight. They and ε are means over polarisations. The film is free-standing and has that mean ε, and the sunlight is AM1.5G. The sphere is far smaller than the wavelength, and a value for a range is a mean over photon energy.", "The lowest plasmon is taken as the first energy at which ε₁ rises through zero with an ε₂ under 2, or under 5 if that zero is sharp. The strongest peak of energy loss can lie far higher. Over 8 eV ε₁ often grazes zero, so the plasmon can be many eV wide, and another zero could have counted. Its energy hasn't been tested against measurement."], "values": {"unscreened_plasma_energy_of_free_electrons_eV": 5.62, "lowest_plasmon_eV": 12.1, "interband_onset_eV": null, "reflectance_percent": {"450 nm": 33, "550 nm": 55, "633 nm": 63, "650 nm": 63}, "permittivity_at_633_nm": {"ε1": -8.5, "ε2": 14}, "interband_ε2": {"0.5 eV": 13, "0.75 eV": 31, "1 eV": 27, "1.25 eV": 22, "1.5 eV": 25, "2 eV": 13, "3 eV": 7.9, "5 eV": 12}, "plasmonic_quality_−ε1/ε2_at_633_nm": 0.6, "colour_CIELAB": {"L*": 79, "a*": 1, "b*": 23, "C*": 23}, "sunlight_absorbed_by_an_opaque_piece_percent": 41, "daylight_through_a_10_nm_film_percent": 40, "absorption_of_a_small_sphere_in_water_um2_per_um3": {"400 to 700 nm": 24, "700 to 1350 nm": 5.6}, "mean_interband_ε2_from_800_to_2500_nm": 25}, "structure": {"cell": {"a": 6.71}, "sites": [["Y", "4a", 0, 0, 0], ["Sc", "4b", 0.5, 0.5, 0.5], ["Ir", "4c", 0.25, 0.25, 0.25], ["Pd", "4d", 0.75, 0.75, 0.75]], "relaxed_in": "r²SCAN", "starting_structure": "a calculated one from the Alexandria database"}, "ground_state": {"method": "r²SCAN", "program": "dft", "energy_above_hull_meV_per_atom": 79, "magnetic_order": "none"}, "notes_on_the_results": {"notes": ["The mean ε₁ first rises through zero at 2.60 eV, but with an ε₂ of 7.0 that is too damped to count as a plasmon. The lowest zero that is sharp, or has little loss, is the plasmon at 12.10 eV.", "Up to 8 eV, the mean ε₂ of the transitions between bands has local peaks of 37 at 0.8 eV and 15 at 4.6 eV. It is already over 1 at 0.3 eV, the lowest energy that is looked at, so no onset is given. A clear window, in which it stays under 1 just above the plasmon, is looked for only where the plasmon lies under 5 eV.", "Between 0.5 and 5 eV, a small sphere of it in water absorbs with its most prominent peak at 2.44 eV, where its cross-section for each volume is 35 μm² per μm³ and ε is −2.1 + 7.2i. By 5 eV that cross-section has risen further, to 44. The sphere's plasmon needs ε₁ near −3.5 and a small ε₂."]}, "run_times": {"this_property": ["r²SCAN single point with independent-particle optics (4 atoms, 9×9×9 k-mesh, 73 bands, k·p interpolation between the k-points): 29 s on 4 vCPUs (Intel Xeon)."]}}